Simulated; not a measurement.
{"formula": "Ba2(CN2)Br2", "space_group": "C2/m", "property": "band gap", "method": {"name": "HSE06, without phonons or spin–orbit coupling, but for the values that name the coupling", "program": "dft"}, "notes": ["Coordinates of k are in the reciprocal axes of the conventional cell."], "values": {"band_gap_eV": 5.05, "gap_type": "indirect", "valence_top_at": "zone-boundary point k = (1, 0, −0.5)", "conduction_bottom_at": "Γ", "least_direct_gap_eV": 5.23, "least_direct_gap_at": "Γ", "band_gap_with_spin_orbit_eV": 5.04}, "structure": {"cell": {"a": 10.373, "b": 4.656, "c": 7.651, "beta": 96.46}, "sites": [["Ba", "4i", 0.3243, 0, 0.2152], ["C", "2a", 0, 0, 0], ["N", "4i", 0.1102, 0, 0.954], ["Br", "4i", 0.3666, 0, 0.6547]], "relaxed_in": "r²SCAN+rVV10", "starting_structure": "a calculated one, made by putting other elements into a structure from the Materials Project or the Crystallography Open Database and relaxing it with the learned potential PET-OMat"}, "ground_state": {"method": "r²SCAN+rVV10", "program": "dft", "energy_above_hull_meV_per_atom": 0, "band_gap_eV": 4.26, "magnetic_order": "none"}, "notes_on_the_results": {"notes": ["The gap with spin–orbit coupling is HSE06's, less the 0.01 eV that the coupling takes from the gap in r²SCAN on this structure."], "on_the_method": {"known_error": "In our tests on ten ionic halides to which it gave 4 to 6 eV, HSE06 was 1.1 to 2.6 eV narrower than the measured band gap."}}, "run_times": {"this_property": ["HSE06 single point with band energies (7 atoms, 30 k-points, bands at 7 k-points): 10 s on 16 vCPUs (Intel Xeon).", "r²SCAN single point, 2 runs (7 atoms): 5 s (60 k-points) and 10 s (225 k-points) on 4 vCPUs.", "r²SCAN single point with band energies, 3 runs (7 atoms, 60 k-points): from 7 s (bands at 25 k-points) to 12 s (bands at 106 k-points) on 4 vCPUs (AMD EPYC), summing to 27 s.", "r²SCAN+SOC single point with band energies (7 atoms, 60 k-points, with a search for the band edges over many further k-points): 14 s on 16 vCPUs (Intel Xeon).", "Together these used 9.2 vCPU-minutes.", "Of these, the runs added for a study of the band edges with spin–orbit coupling (methods run: r²SCAN, r²SCAN+SOC) used 6.5 vCPU-minutes.", "A calculation may also rest on runs that weren't added for it."]}}